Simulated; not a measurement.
{"formula": "Zr2Al", "space_group": "P6_3/mmc", "property": "dilute substitutional solute", "of": {"solute": "Cu"}, "method": {"name": "r²SCAN supercell, relaxed in a fixed cell and corrected for its strain", "program": "dft", "known_error": "In pure non-magnetic metals, plain r²SCAN missed 22 measured heats of solution by 0.13 eV on average and up to 0.5, 32 changes of volume by 0.6 Å³ and up to 3.8, with transition metals' the worst, and 18 bindings with a vacancy by 0.07 eV and up to 0.2, and all three heats at saturation were 0.3 to 0.7 eV too high; no compound was checked."}, "notes": ["One atom of Cu took the place of one of Al or Zr in a supercell of 48 atoms that repeats every 9.8 Å, and the atoms were relaxed in the fixed cell. Each of three unlike sites was calculated.", "An element's sites are numbered in the order in which the structure lists them."], "caution": "The crystal's structure or ground state is in some doubt; see the notes after the results.", "values": {"replaces": "Al", "heat_of_solution_from_its_element_eV": 0.14, "chemical_potential_of_the_replaced_atom_for_that_heat_from_its_element_eV": -1.16, "heat_of_solution_at_saturation_eV": 0.48, "change_of_volume_Å3_per_solute_atom": -3.8, "strongest_binding_with_a_neighbouring_vacancy_that_is_not_rare_at_that_chemical_potential_eV": 0.22, "that_vacancy_is_of": "Zr"}, "structure": {"cell": {"a": 4.899, "c": 5.937}, "sites": [["Zr", "2a", 0, 0, 0], ["Zr", "2c", "1/3", "2/3", 0.25], ["Al", "2d", "1/3", "2/3", 0.75]], "relaxed_in": "r²SCAN", "starting_structure": "a calculated one from the Materials Project"}, "ground_state": {"method": "r²SCAN", "program": "dft", "energy_above_hull_meV_per_atom": 11, "magnetic_order": "none"}, "notes_on_the_results": {"notes": ["Its heat of solution on Al is 0.14 eV, counted from fcc Cu (space group Fm-3m). That is for the growth of the host that favours the solute most, with a chemical potential, counted from the element at 0 K, of −1.16 eV for Al, in equilibrium with solid Zr₄Al₃ from the Materials Project and solid Zr₃Al from the Materials Project. The heat would be 0.70 eV on Zr1 and 1.35 eV on Zr2, in the growth that favours each. At saturation the heat on Al is 0.48 eV, with chemical potentials, counted from the elements at 0 K, of −0.33 eV for Cu and −1.16 eV for Al, in equilibrium with solid Zr₄Al₃ from the Materials Project, solid Zr₃Al from the Materials Project and solid Zr₂Cu from the Materials Project. The higher the heat at saturation, the less dissolves.", "With the Cu on Al, relaxing moves the nearest atoms: 11 Zr by between 0.14 Å inwards and 0.07 Å outwards. The Cu stays on the site, and as nearest neighbours has 11 Zr at 2.69 to 3.26 Å. By the cell's stress and the host's bulk modulus, each atom of Cu would shrink the crystal by 3.8 Å³, or 19% of a mean atom's volume. The Cu has next to no moment.", "On Zr1 the Cu would change the volume by −9.5 Å³, and has 8 Zr at 2.95 to 3.09 Å and 6 Al at 3.24 Å. On Zr2 it would change the volume by −8.2 Å³, and has 5 Al at 2.53 to 3.44 Å and 6 Zr at 2.97 to 3.28 Å.", "Its binding energy with a vacancy of Zr1 at 3.19 Å is 0.22 eV, so they attract. There the Cu, which is on Al, moves 0.08 Å away from the empty site. With other neighbours it is 0.16 eV for Al at 4.10 Å, −0.18 eV for Zr2 at 2.83 Å and −0.19 eV for Zr2 at 2.97 Å. Each is counted from the solute and the vacancy in cells of their own, with every cell corrected for its strain. A lone vacancy takes 2.03 eV on Al, 2.16 eV on Zr1 and 2.68 eV on Zr2, in the growth for which the heat of solution is given. A kind that takes over 0.3 eV more than the cheapest is rare, and its binding doesn't count.", "No site between the atoms was calculated. Each cell was relaxed again after the Cu, or a lone vacancy's neighbour, had been pushed 0.3 Å off its place, so that no symmetry could hold it. That lowered the cell's energy by 0.03 eV for the lone Cu on Zr2, and the results above are for that form. A lower form may still have been missed. Zero-point motion and the entropy of vibrations are left out.", "The remaining notes are on the crystal's structure and ground state.", "Learned potentials relaxed some other structures of this formula and put them higher, and DFT didn't calculate them, so one may still be lower."]}, "run_times": {"this_property": ["Choice of a supercell: 2 s on 16 vCPUs (Intel Xeon).", "r²SCAN single point, 3 runs (6 atoms, 1,440 k-points): 17 to 18 s each on 4 vCPUs, summing to 52 s.", "r²SCAN single point, 26 runs: from 27 s (47 atoms, 180 k-points) to 7.7 min (47 atoms, 3×3×3 k-mesh, spin-polarised) on 16 vCPUs, summing to 52 min.", "r²SCAN relaxation in a fixed cell, 31 runs (3×3×3 k-mesh): from 15 s (48 atoms, 4 steps) to 1.8 min (47 atoms, 6 steps) on 16 vCPUs, summing to 28 min.", "Together these used 21 vCPU-hours.", "Its runs, timed or not, include those on the perfect crystal, but not any shared ones behind its elements' energies and its competing phases."]}}